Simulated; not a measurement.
{"formula": "Cs3CaMg2Br9", "space_group": "P-3m1", "property": "refractive index and optical absorption", "method": {"name": "r²SCAN+rVV10 by independent particles, moved to HSE06's gap, without excitons, local fields, phonons or spin–orbit coupling", "program": "dft", "known_error": "In our tests on 54 crystals with direct gaps over 1.2 eV, it missed the refractive index measured below the gap by 3% on average, while Abbe numbers were about a quarter too high, and absorption near the edge was often only half the measured."}, "notes": ["The onsets rest on HSE06's gap, which is too narrow in such halides, and leave out excitons, which lower a real edge and so take back part of that error. In our tests on five, that gap lay from 1.5 eV under the measured edge of absorption to 0.3 above it.", "The remaining notes are on the crystal's structure and ground state.", "The gap of a halide in r²SCAN+rVV10 is typically 25 to 35% too narrow, by our tests."], "caution": "Some of these results are doubtful; see the notes after them.", "structure": {"cell": {"a": 7.694, "c": 9.437}, "sites": [["Cs", "1a", 0, 0, 0], ["Cs", "2d", "1/3", "2/3", 0.3318], ["Ca", "1b", 0, 0, 0.5], ["Mg", "2d", "1/3", "2/3", 0.8401], ["Br", "3e", 0.5, 0, 0], ["Br", "6i", 0.1723, 0.8277, 0.6752]], "relaxed_in": "r²SCAN+rVV10", "starting_structure": "a calculated one from the Alexandria database"}, "values": {"refractive_index_at_long_wavelengths": 1.8, "electronic_permittivity": 3.23, "refractive_index_at_589_nm": 1.83, "birefringence_at_long_wavelengths": 0.0, "birefringence_at_589_nm": 0.0, "abbe_number": 35, "onset_of_direct_absorption_at_1_per_μm_eV": 5.1, "onset_above_band_gap_eV": 0.35, "onset_of_direct_absorption_at_10_per_μm_eV": 6.15, "direct_absorption_at_589_nm_per_μm": 0, "efficiency_of_an_ideal_solar_cell_0.5_μm_thick_by_direct_absorption_percent": 0.0}, "ground_state": {"method": "r²SCAN+rVV10", "program": "dft", "energy_above_hull_meV_per_atom": 16, "magnetic_order": "none"}, "notes_on_the_results": {"notes": ["Every transition is moved up by 0.43 eV, which makes the least direct gap 4.90 eV, as in HSE06. The band gap in HSE06 is 4.74 eV, and without phonons nothing is absorbed between the two.", "The transition across r²SCAN+rVV10's least direct gap, at Γ, is forbidden or nearly so: its Kane energy 2|p|²/m is under 0.01 eV. The first transition at that point whose mean Kane energy is 1 eV or more lies 0.17 eV higher.", "Up to 12 eV, the mean ε₂, smoothed by 0.1 eV, has peaks of 3.5 at 6.9 eV, 6.3 at 8.2 eV and 3.6 at 10.9 eV.", "Spin–orbit coupling, which is left out, narrows the least direct gap by 0.07 eV, and may move the onsets by as much."]}, "run_times": {"this_property": ["HSE06 single point with band energies (15 atoms, 18 k-points, bands at 2 k-points): 11 s on 16 vCPUs (AMD EPYC).", "r²SCAN+rVV10 single point with independent-particle optics (15 atoms, 36 k-points, 149 bands, k·p interpolation between the k-points): 84 s on 4 vCPUs (Intel Xeon).", "r²SCAN+rVV10 single point with independent-particle optics (15 atoms, 36 k-points, 1 k-point for the optics, 45 empty bands): 37 s on 4 vCPUs (Intel Xeon).", "Together these used 11 vCPU-minutes."]}}